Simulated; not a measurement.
{"formula": "CdZnTe2", "space_group": "Cm", "property": "lattice thermal conductivity", "of": {"temperature_K": 600}, "method": {"name": "the phonons' Boltzmann equation with three-phonon, four-phonon and isotope scattering, and wave-like tunnelling between branches, on forces from r²SCAN+rVV10", "program": "The DFT code, phono3py 4.13 and FourPhonon 1.3, with our own scripts for the force constants", "known_error": "In our tests near 300 K, some in PBEsol, crystals that were too anharmonic for this method or had imaginary modes came out at 0.3 to 4 times the measured value."}, "notes": ["Cd and Zn are ordered here on sites with like surroundings, over which a real sample may mix them at random. The conductivity is the ordered model's. Scattering by disorder is left out, so the disordered alloy's may be several times lower, above all where it mixes unlike masses.", "Wavevectors q are in the reciprocal axes of the conventional cell.", "The values leave out spin–orbit coupling.", "The remaining notes are on the crystal's structure and ground state.", "The gap in r²SCAN+rVV10 is typically 20 to 30% too narrow, by our tests.", "With spin–orbit coupling a gap in r²SCAN+rVV10 is usually too narrow, so it needn't be nearer the real one than the gap without."], "caution": "Some of these results are doubtful; see the notes after them.", "structure": {"cell": {"a": 14.74, "b": 4.433, "c": 7.747, "beta": 99.74}, "sites": [["Cd", "2a", 0, 0, 0], ["Cd", "2a", 0.2449, 0, 0.7371], ["Zn", "2a", 0.4938, 0, 0.4858], ["Zn", "2a", 0.7488, 0, 0.2468], ["Te", "2a", 0.1938, 0, 0.0712], ["Te", "2a", 0.4383, 0, 0.7911], ["Te", "2a", 0.6753, 0, 0.5347], ["Te", "2a", 0.9306, 0, 0.3174]], "relaxed_in": "r²SCAN+rVV10", "starting_structure": "a calculated one from the Alexandria database"}, "values": {"conductivity_W_per_m_K": null}, "ground_state": {"method": "r²SCAN+rVV10", "program": "dft", "energy_above_hull_meV_per_atom": 8, "magnetic_order": "none"}, "notes_on_the_results": {"notes": ["The conductivity isn't settled, since in displacements as large as thermal motion's at 600 K the cubic forces are 32.6% of the harmonic ones, and we trust force constants of the lattice at rest only up to 30%. Its phonons' widths are on average 4.3% of their frequencies. The fitted force constants give no imaginary phonon.", "The solution itself came to 2.07 W/(m K), as a mean over directions. That and the figures below may be far off, and count as no values. In our tests, crystals that were too anharmonic mostly came out at 0.4 to 0.9 times their measured conductivities, but CuI at 4 times. The force constants were fitted to the forces in 178 randomly displaced supercells, with Born charges found by perturbation theory with r²SCAN.", "By direction, the solution came to 1.95 W/(m K) along a, 2.18 along b and 2.11 along c, and its principal values are 1.89, 2.13 and 2.18. The lowest lies 19° from the normal to b and c.", "The heat capacity is 1.32 MJ/(m³ K). In displacements as large as classical thermal motion's, the cubic forces are 33% of the harmonic ones. The strongest bonds set that figure, which says little of a loosely held atom. Over all the modes, most of which carry little heat, the phonons' widths are on average 4.3% of their frequencies, and would be 2.2% without four-phonon scattering. Four-phonon collisions make 33% of the scattering of those that carry the heat.", "Half of the heat is carried by phonons below 25 cm⁻¹, and nine tenths below 73, in a spectrum that reaches 195. Half is carried by free paths of over 53 nm, in modes that hold 0.75% of the heat capacity. Half is carried by phonons that are faster than 1.8 km/s, and half by those that live longer than 29 ps. These medians follow whichever modes still carry the heat, so more scattering can raise them.", "By frequency, 36% of the heat is carried below 20 cm⁻¹, and from there, in steps of 10 cm⁻¹, the shares are 26, 13, 6, 5, 4, 2, 2 and 2%, with 4% above 100. By branch, counted from the lowest at each wavevector, the first 6 carry 27, 26, 17, 4, 3 and 3%, and the other 18 together 19%.", "These are the 8 modes with the largest shares of the heat on this mesh of 1,350 wavevectors, each with its number of equivalent wavevectors, its frequency, speed and lifetime, and their joint share: branch 3 at q = (0, 0, 1/9), ×2, 17 cm⁻¹, 3.6 km/s, 93 ps, 2.9%; branch 3 at q = (1/5, 0, 0), ×2, 17 cm⁻¹, 3.7 km/s, 88 ps, 2.6%; branch 3 at q = (0, 1/15, 0), ×2, 18 cm⁻¹, 3.5 km/s, 81 ps, 2.4%; branch 2 at q = (0, 1/15, 1/9), ×4, 13 cm⁻¹, 2.4 km/s, 69 ps, 1.6%; branch 3 at q = (1/5, 0, −1/9), ×2, 23 cm⁻¹, 3.7 km/s, 53 ps, 1.6%; branch 3 at q = (1/5, 1/15, 0), ×4, 23 cm⁻¹, 3.4 km/s, 34 ps, 1.5%; branch 3 at q = (0, 1/15, 1/9), ×4, 25 cm⁻¹, 3.6 km/s, 28 ps, 1.5%; branch 2 at q = (1/5, 1/15, 0), ×4, 14 cm⁻¹, 2.1 km/s, 81 ps, 1.5%. The modes nearest Γ also stand for the longer waves that the mesh misses, so their shares, and those of the lowest frequencies, depend on the mesh. The four-phonon rates are sampled at random, so the lifetime and share of a mode that is scattered mostly that way can be far off.", "It would be 61% higher without four-phonon scattering, the same with one isotope of each element, and 1% lower by relaxation times, which treat every collision as resisting the flow. Tunnelling between modes gives 6% of it, or 0.11 W/(m K), which is left out of the shares of the heat above. Tunnelling isn't calculated again for any figure in grains, with one isotope or without four-phonon scattering. Our own correction for the longest sound waves, which phono3py's mesh samples poorly, gives 12% of the conductivity. In grains of 100 nm, whose walls scatter every phonon, it is 1.32 W/(m K), or 64% as much.", "At 600 K its phonons are strongly damped. Heat then also shifts their frequencies, which is left out, and can change the value by a third or more.", "A separate calculation of its harmonic spectrum, by frozen waves, found no imaginary mode at its own wavevectors."]}, "run_times": {"this_property": ["Drawing of randomly displaced supercells: 1 s on 4 vCPUs (AMD EPYC).", "r²SCAN+rVV10 single point, 162 runs: from 9 s (32 atoms, 2×2×2 k-mesh) to 31 s (40 atoms, 9 k-points) on 16 vCPUs, summing to 35 min.", "r²SCAN+rVV10 single point, 20 runs (24 atoms): from 16 s (2×2×2 k-mesh) to 23 s (8 k-points) on 4 vCPUs (AMD EPYC), summing to 6.7 min.", "r²SCAN DFPT permittivity and Born charges with their ground state (8 atoms, 96 k-points, 432-point k-mesh for the density and further k-points of its own for the field's response): 2.3 min on 16 vCPUs (AMD EPYC).", "phono3py and FourPhonon, phonon Boltzmann transport with three-phonon scattering and randomly sampled four-phonon processes, after a fit of force constants to given forces (8 atoms, 1,350 three-phonon q-points): 6.0 min on 16 vCPUs (Intel Xeon).", "Together these used 12 vCPU-hours."]}}